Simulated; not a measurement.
{"formula": "Rb2GdCl5", "space_group": "Pnma", "property": "Bader charges", "method": {"name": "r²SCAN+rVV10, with Bader's analysis of the density", "program": "our DFT code", "known_error": "In our tests on over 100 crystals, our DFT code's and VASP's mean charges of an element differed by 0.01 e in the median, and by about 0.3 e at most, in perchlorates, where our DFT code's match a calculation with all the electrons."}, "notes": ["A Bader charge is not an oxidation state: in a salt it's usually smaller, and in an alloy it also counts how the atoms share the space.", "Our own script averages the atoms' charges, and gives any maximum of the density on a bond between two like atoms of a non-metal or metalloid to those atoms.", "The remaining notes are on the crystal's structure and ground state.", "The gap of a halide in r²SCAN+rVV10 is typically 25 to 35% too narrow, by our tests.", "r²SCAN+rVV10 can choose the wrong magnetic order, or give one to a crystal that really has none."], "caution": "The crystal's structure or ground state is in some doubt; see the notes after the results.", "structure": {"cell": {"a": 12.864, "b": 8.77, "c": 8.068}, "sites": [["Rb", "8d", 0.1698, 0.0088, 0.0677], ["Gd", "4c", 0.0053, 0.25, 0.5722], ["Cl", "4c", 0.0104, 0.25, 0.9093], ["Cl", "4c", 0.1808, 0.25, 0.3923], ["Cl", "4c", 0.3014, 0.25, 0.8517], ["Cl", "8d", 0.0672, 0.5448, 0.6674]], "relaxed_in": "r²SCAN+rVV10", "starting_structure": "a calculated one from the Materials Project"}, "values": {"mean_charges_e": {"Rb": 0.86, "Gd": 2.12, "Cl": -0.77}, "mean_basin_volumes_Å3": {"Rb": 26.2, "Gd": 16.3, "Cl": 31.8}}, "ground_state": {"method": "r²SCAN+rVV10", "program": "our DFT code", "energy_above_hull_meV_per_atom": 0, "magnetic_order": "ferromagnetic", "kind_of_order_is_decided_in_this_method": false}, "notes_on_the_results": {"notes": ["The remaining notes are on the crystal's structure and ground state.", "The magnetic order is undecided, since the lowest states are too close to rank with confidence."]}, "run_times": {"this_property": ["Our DFT code, r²SCAN+rVV10 single point with Bader charges (32 atoms, 64 k-points, spin-polarised): 4.5 min on 16 vCPUs (Intel Xeon)."]}}